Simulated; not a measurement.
{"formula": "RbAg2AuSe2", "space_group": "Pnnm", "property": "relaxed structure and formation energy", "method": {"name": "r²SCAN+rVV10", "program": "dft"}, "notes": ["A learned potential took the relaxation's first steps, and DFT finished it. No distortion of lower symmetry was looked for, except any that an order of spins or orbitals brings, so the crystal may be unstable against one.", "The values with spin–orbit coupling rest on a further run, with no atom moved. All the others leave it out.", "The hull is built from a list of measured and predicted phases of these elements, in the same method. Most of those were relaxed by a learned potential and then loosely by DFT, which in a few left the potential's cell as it was.", "In our tests the cohesive energies of 22 transition metals missed by 0.4 eV per atom on average, and a compound carries its elements' errors in proportion.", "The formation energy is relative to bcc Rb, fcc Ag, fcc Au and trigonal Se.", "Our list of phases has no other structure of this formula, so none was compared.", "r²SCAN+rVV10 puts Cu's and Ag's filled d levels too high, so such a compound's gap is typically 0.6 to 1.1 eV too narrow, and can close."], "caution": "Some of these results are doubtful; see the notes after them.", "structure": {"cell": {"a": 7.28, "b": 9.534, "c": 4.623}, "sites": [["Rb", "2a", 0, 0, 0], ["Ag", "4g", 0.4381, 0.1763, 0], ["Au", "2c", 0, 0.5, 0], ["Se", "4g", 0.2315, 0.6882, 0]], "relaxed_in": "r²SCAN+rVV10", "before_relaxation": {"source": "a calculated one from the Alexandria database", "space_group": "Pnnm", "cell": {"a": 7.335, "b": 10.127, "c": 4.682}, "sites": [["Rb", "2a", 0, 0, 0], ["Ag", "4g", 0.4467, 0.1842, 0], ["Au", "2c", 0, 0.5, 0], ["Se", "4g", 0.2161, 0.6892, 0]]}}, "values": {"formation_energy_eV_per_atom": -0.439, "energy_above_hull_meV_per_atom": 59, "cohesive_energy_eV_per_atom": 3.17, "band_gap_eV": 0.62, "gap_is_direct": false, "least_direct_gap_eV": 1.19, "density_g_per_cm3": 6.79, "volume_Å3_per_atom": 26.74, "magnetic_order": "none", "formation_energy_with_spin_orbit_eV_per_atom": -0.431, "band_gap_with_spin_orbit_eV": 0.58, "least_direct_gap_with_spin_orbit_eV": 1.19, "dimensions_of_bonding": 3, "is_polar": false, "nearest_neighbours_Å": {"Au–Se": 2.46, "Ag–Se": 2.62, "Rb–Se": 3.42}, "neighbours": {"Rb": "6 Se (2 at 3.42 and 4 at 3.52 Å) [RbSe₆ octahedron, angles 80 to 100°]", "Ag": "3 Se (2 at 2.62 and 1 at 2.73 Å) and 2 Au at 2.89 Å [AgSe₃, with angles of 113 and 124°]", "Au": "2 Se at 2.46 Å (180° apart) and 4 Ag at 2.89 Å", "Se": "1 Au at 2.46 Å, 3 Ag (2 at 2.62 and 1 at 2.73 Å) and 3 Rb (1 at 3.42 and 2 at 3.52 Å)"}, "shortest_distances_of_other_pairs_Å": {"Ag–Ag": 3.48, "Rb–Ag": 3.61}, "lowest_mixture_of_other_formulas": [{"formula": "RbAg3Se2", "space_group": "C2/m", "share_of_atoms": 0.5, "formation_energy_eV_per_atom": -0.509, "structure_is_from": "the Materials Project"}, {"formula": "RbAuSe2", "space_group": "P4/mbm", "share_of_atoms": 0.333, "formation_energy_eV_per_atom": -0.691, "structure_is_by_analogy": true}, {"formula": "AgAu", "space_group": "P4/mmm", "share_of_atoms": 0.167, "formation_energy_eV_per_atom": -0.078, "structure_is_by_analogy": true}], "energy_above_that_mixture_meV_per_atom": 59}, "notes_on_the_results": {"notes": ["With a gap as narrow as this crystal's, r²SCAN+rVV10 can put the wrong valley lowest, as it does in Ge.", "Through its 3 Se, Ag shares corners with 6 Ag (Ag–Se–Ag 116 to 124°). That count leaves out Rb and Au.", "No moments survive from a start with parallel spins.", "The band gap is indirect, from Γ to a point near k = (0, 0, 0.39). The least direct gap lies at Γ. Here k is in the reciprocal axes of the conventional cell."], "on_the_method": {"known_error": "On compounds with a large volume per atom in our tests, it missed measured formation enthalpies by 0.06 eV per atom and volumes by 1.7% on average. Its competing phases and elements may have used any of our builds. Put on one zero, their energies agreed within 0.13 meV per atom in nine of ten, but about one magnetic run in fifty ended in another state."}}, "run_times": {"relaxation_and_ground_state": ["The learned potential PET-MAD, first guess at the structure, which DFT may not use (12 atoms): 11 s on 4 vCPUs (AMD EPYC).", "r²SCAN+rVV10 single point, 4 runs (12 atoms): from 17 s (54 k-points) to 38 s (36 k-points, spin-polarised) on 4 vCPUs (Intel Xeon), summing to 1.9 min.", "r²SCAN+rVV10 relaxation (12 atoms, 60 k-points, 7 steps): 18 s on 16 vCPUs (Intel Xeon).", "r²SCAN+rVV10 single point with band energies, 2 runs (12 atoms, 90 k-points): 14 s (bands at 39 k-points) and 18 s (bands at 103 k-points) on 16 vCPUs (Intel Xeon).", "r²SCAN+rVV10+SOC single point with band energies (12 atoms, 54 k-points, bands at 13 k-points): 12 s on 16 vCPUs (Intel Xeon).", "Together these used 25 vCPU-minutes."]}}